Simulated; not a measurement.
{"formula": "Ba6Ti5S15F", "space_group": "C222_1", "property": "relaxed structure and formation energy", "method": {"name": "r²SCAN", "program": "dft", "known_error": "On compounds other than oxides and halides in our tests, it missed measured formation enthalpies by 0.06 eV per atom and volumes by 1.6% on average. Its competing phases and elements may have used any of our builds. Put on one zero, their energies agreed within 0.13 meV per atom in nine of ten, but about one magnetic run in fifty ended in another state."}, "notes": ["A learned potential took the relaxation's first steps, and DFT finished it. No distortion of lower symmetry was looked for, except any that an order of spins or orbitals brings, so the crystal may be unstable against one.", "The hull is built from a list of measured and predicted phases of these elements, in the same method. Most of those were relaxed by a learned potential and then loosely by DFT, which in a few left the potential's cell as it was.", "In our tests the cohesive energies of 22 transition metals missed by 0.4 eV per atom on average, and a compound carries its elements' errors in proportion.", "A label such as Ba1 counts that element's sites, in the structure's order.", "Our list of phases has no other structure of this formula, so none was compared.", "Its gap is called direct or indirect in the zone of the magnetic cell, which is twice as large as the crystal's primitive cell and folds its bands.", "r²SCAN can choose the wrong magnetic order, or give one to a crystal that really has none."], "caution": "Some of these results are doubtful; see the notes after them.", "structure": {"cell": {"a": 6.759, "b": 15.711, "c": 23.893}, "sites": [["Ba", "8c", 0.1996, 0.1454, 0.0175], ["Ba", "8c", 0.2023, 0.3895, 0.8355], ["Ba", "8c", 0.2085, 0.0964, 0.8223], ["Ti", "4a", 0.6978, 0, 0], ["Ti", "8c", 0.2073, 0.3811, 0.0922], ["Ti", "8c", 0.2125, 0.2461, 0.1868], ["S", "4b", 0, 0.7578, 0.25], ["S", "8c", 0.0354, 0.2634, 0.3832], ["S", "8c", 0.0481, 0.0132, 0.5735], ["S", "8c", 0.0497, 0.4849, 0.4266], ["S", "8c", 0.0601, 0.2361, 0.6104], ["S", "8c", 0.2054, 0.1028, 0.197], ["S", "8c", 0.1995, 0.3456, 0.9932], ["S", "8c", 0.2065, 0.4128, 0.1918], ["F", "4b", 0, 0.2607, 0.25]], "relaxed_in": "r²SCAN", "before_relaxation": {"source": "a guess, made by putting other elements into another crystal's structure, and relaxing or resizing it with learned potentials", "space_group": "C222_1", "cell": {"a": 6.761, "b": 15.692, "c": 23.813}, "sites": [["Ba", "8c", 0.2042, 0.1454, 0.0171], ["Ba", "8c", 0.2059, 0.3893, 0.836], ["Ba", "8c", 0.2105, 0.0981, 0.8225], ["Ti", "4a", 0.7039, 0, 0], ["Ti", "8c", 0.2083, 0.3809, 0.0916], ["Ti", "8c", 0.2134, 0.2451, 0.1871], ["S", "4b", 0, 0.755, 0.25], ["S", "8c", 0.0341, 0.2641, 0.3847], ["S", "8c", 0.0436, 0.0135, 0.5736], ["S", "8c", 0.0464, 0.4857, 0.4265], ["S", "8c", 0.0586, 0.2364, 0.6102], ["S", "8c", 0.2019, 0.1016, 0.1956], ["S", "8c", 0.2041, 0.3457, 0.9928], ["S", "8c", 0.21, 0.4132, 0.1917], ["F", "4b", 0, 0.261, 0.25]]}}, "values": {"formation_energy_eV_per_atom": -2.125, "energy_above_hull_meV_per_atom": 0, "cohesive_energy_eV_per_atom": 5.12, "band_gap_eV": 0.33, "gap_is_direct": false, "least_direct_gap_eV": 0.45, "density_g_per_cm3": 4.09, "volume_Å3_per_atom": 23.49, "magnetic_order": "antiferromagnetic", "kind_of_order_is_decided_in_this_method": true, "net_moment_μB_per_formula_unit": 0.0, "dimensions_of_bonding": 3, "is_polar": false, "nearest_neighbours_Å": {"Ti–F": 2.1, "Ti–S": 2.26, "Ba–S": 3.16}, "neighbours": {"Ba1": "11 S at 3.20 to 3.94 Å [1 more S at 4.34 Å]", "Ba2": "10 S at 3.17 to 3.83 Å", "Ba3": "9 S at 3.16 to 3.41 Å and 1 F at 3.45 Å", "Ti1 and Ti2": "6 S at 2.39 to 2.54 Å and 2 Ti at 2.89 to 3.10 Å [TiS₆ octahedron, angles 80 to 96°]", "Ti3": "1 F at 2.10 Å, 5 S at 2.26 to 2.62 Å and 1 Ti at 3.10 Å [TiFS₅ octahedron, uneven bonds, angles 81 to 102°]", "S1": "2 Ti at 2.47 Å (171° apart) and 4 Ba (2 at 3.20 and 2 at 3.37 Å)", "S2, S5 and S7": "2 Ti at 2.38 to 2.54 Å (73 to 79° apart) and 4 Ba (3 at 3.16 to 3.40 and 1 at 3.80 to 3.94 Å)", "S3, S4 and S8": "2 Ti at 2.39 to 2.62 Å (73 to 76° apart) and 4 Ba at 3.17 to 3.44 Å", "S6": "1 Ti at 2.26 Å and 4 Ba at 3.16 to 3.49 Å", "F": "2 Ti at 2.10 Å (167° apart) and 2 Ba at 3.45 Å"}, "shortest_distances_of_other_pairs_Å": {"Ba–Ti": 3.96}, "lowest_mixture_of_other_formulas": [{"formula": "Ba2TiS4", "space_group": "Pnma", "share_of_atoms": 0.518, "formation_energy_eV_per_atom": -2.123, "structure_is_from": "the Materials Project"}, {"formula": "BaTi4S8", "space_group": "R-3m", "share_of_atoms": 0.241, "formation_energy_eV_per_atom": -1.741, "structure_is_by_analogy": true}, {"formula": "BaTiS3", "space_group": "Cc", "share_of_atoms": 0.185, "formation_energy_eV_per_atom": -1.951, "structure_is_from": "Alexandria"}, {"formula": "BaF2", "space_group": "Fm-3m", "share_of_atoms": 0.056, "formation_energy_eV_per_atom": -4.183, "structure_is_from": "the Materials Project"}], "energy_above_that_mixture_meV_per_atom": -11}, "notes_on_the_results": {"notes": ["Through its 11 S, Ba1 shares faces with 7 Ba and 5 Ti, edges with 1 Ba and 1 Ti, and corners with 6 Ba and 5 Ti. Through its 10 S, Ba2 shares faces with 7 Ba and 3 Ti, edges with 2 Ba and 2 Ti, and corners with 5 Ba and 4 Ti. Through its 9 S and 1 F, Ba3 shares faces with 6 Ba and 5 Ti, edges with 2 Ba, and corners with 5 Ba and 4 Ti. Through their 6 S, Ti1 and Ti2 each share faces with 6 Ba and 2 Ti, and corners with 6 Ba. Through its 5 S and 1 F, Ti3 shares faces with 4 Ba and 1 Ti, edges with 3 Ba, and corners with 4 Ba and 2 Ti (Ti–F/S–Ti 167 to 171°).", "The formation energy is relative to bcc Ba, ω-Ti (lower in r²SCAN than its usual form), orthorhombic S₈ and F₂ molecules.", "The relaxed crystal is itself among the listed phases, one built by analogy with a form of Ba₆Ti₅OS₁₅.", "In r²SCAN, a gap as narrow as this crystal's is often half the real one, or less."]}, "run_times": {"relaxation_and_ground_state": ["The learned potential PET-MAD, first guess at the structure, which DFT may not use (54 atoms): 15 s on 4 vCPUs (Intel Xeon).", "r²SCAN single point, 21 runs: from 48 s (54 atoms, 40 k-points, spin-polarised, light settings) to 12 min (108 atoms, 48 k-points, spin-polarised) on 16 vCPUs, summing to 53 min.", "r²SCAN relaxation (54 atoms, 40 k-points, spin-polarised, 6 steps): 2.9 min on 16 vCPUs (Intel Xeon).", "r²SCAN single point (54 atoms, 40 k-points, spin-polarised, light settings): 9.1 min on 16 vCPUs (Intel Xeon).", "r²SCAN single point with band energies, 3 runs (108 atoms, 48 k-points, spin-polarised): from 16 min (bands at 10 k-points) to 32 min (bands at 36 k-points) on 16 vCPUs (Intel Xeon), summing to 72 min.", "Together these used 36 vCPU-hours."]}}